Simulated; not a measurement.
{"formula": "Ba3As", "space_group": "R-3m", "property": "orbital make-up of the electronic states", "method": {"name": "r²SCAN+rVV10, with Löwdin's projections of the states", "program": "our DFT code", "known_error": "In our tests on 61 crystals, our DFT code and VASP agreed within 0.05 eV on a centre and 1 point on a share nine times in ten, but another choice of orbitals often changes a share by 10 to 60% of itself, and typically moves a centre by 0.1 eV, or by 0.3 for an early metal's d and 0.7 for a metal's p."}, "notes": ["Our DFT code projects the states on free atoms' orbitals, made orthogonal by Löwdin's method, and our own script averages over energy, so counts and shares are approximate.", "A shell's centre is the mean energy of the middle 80% of its filled states, over all its element's atoms, and its marks are the means around their 10% and 90% points. Its count includes its share of the bonds, so a formally empty shell has one too.", "Energies are from the Fermi level, and states are counted down to −17 eV. A shell may have gaps between its marks, so its centre is a mean and needn't be a level. Weight in a distant band can pull a mark far out, and the centre too.", "Densities of states are of both spins, and are converged to about 5%, except beside narrow peaks and in dips. Those at the Fermi level are averaged over about 0.1 eV, so beside a steep edge they take in its tail.", "The rest of the states lies in shells that aren't named, such as most elements' outer s, or in no orbital, as between the atoms. Most metals' empty p shells aren't projected on, so their neighbours' counts and shares take in part of that weight.", "The empty d shell of Ba is projected on for the shares, and not for the counts.", "The d shell of Ba is wide enough to take in part of the neighbours' states, so its weight at the Fermi level can be too high.", "These states are calculated without spin–orbit coupling, which would split Ba 5p."], "caution": "The crystal's structure or ground state is in some doubt; see the notes after the results.", "structure": {"cell": {"a": 4.695, "c": 35.236}, "sites": [["Ba", "3a", 0, 0, 0], ["Ba", "6c", 0, 0, 0.2163], ["As", "3b", 0, 0, 0.5]], "relaxed_in": "r²SCAN+rVV10", "starting_structure": "a calculated one from the Alexandria database"}, "values": {"filled_shells": {"Ba 5p": {"electrons_per_atom": 6.0, "centre_eV": -14.52, "lower_mark_eV": -15.2, "upper_mark_eV": -14.1}, "As 4s": {"electrons_per_atom": 1.8, "centre_eV": -9.7, "lower_mark_eV": -11.1, "upper_mark_eV": -9.6}, "As 4p": {"electrons_per_atom": 5.0, "centre_eV": -1.79, "lower_mark_eV": -2.7, "upper_mark_eV": -1.4}}, "states_at_the_fermi_level_per_eV_per_atom": 0.19, "shares_at_the_fermi_level_percent": {"Ba 5d": 70, "As 4p": 2, "As 4s": 2, "the rest": 26}, "states_at_the_fermi_level_per_eV_per_atom_of_its_element": {"Ba 5d": 0.18, "As 4s": 0.012, "As 4p": 0.015}}, "ground_state": {"method": "r²SCAN+rVV10", "program": "our DFT code", "energy_above_hull_meV_per_atom": 70, "magnetic_order": "antiferromagnetic", "kind_of_order_is_decided_in_this_method": false}, "notes_on_the_results": {"notes": ["Within 1.5 eV of the Fermi level the density of states, per eV and atom and averaged over about 0.1 eV, is highest (2.48) at the lower end of that range. Within 1.5 eV of the Fermi level it is lowest (0.16) at −0.10 eV.", "The remaining notes are on the crystal's structure and ground state.", "The magnetic order is undecided, since the lowest states are too close to rank with confidence. DFT often gives a metal weak moments that the real one lacks, so this one's may not be real.", "In its magnetic order, a distortion shifts atoms by up to 0.04 Å, which is averaged out in the structure that is given.", "The ground state's bands, in r²SCAN+rVV10, touch or overlap only slightly, and that functional can close a real gap."]}, "run_times": {"this_property": ["Our DFT code, r²SCAN+rVV10 single point with density of states, 2 runs (16 atoms, 9×9×9 k-mesh, 16×16×16 k-mesh for the density of states, spin-polarised): 11 to 12 min each on 16 vCPUs (AMD EPYC).", "Of these, the runs added for the analysis of the shells (methods run: r²SCAN+rVV10) used 2.9 vCPU-hours.", "Of these, the runs added for the analysis of the Fermi level (methods run: r²SCAN+rVV10) used 3.2 vCPU-hours.", "A calculation may also rest on runs that weren't added for it."]}}